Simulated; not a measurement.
{"material": "amorphous SiO₂/largely crystalline HfO₂ with an oxide layer of 75% B and 25% Ce", "family": "dipole layers between amorphous silica and largely crystalline hafnia", "design": {"dopant": "B", "codopant": "Ce", "share": 25}, "added_cations_1e14_per_cm2": {"B": 5.44, "Ce": 1.81}, "method": "Learned potentials made this structure. NEP89 quenched the two films, and PET-MAD relaxed them, and then, with every mass set to 25 u, melted the middle of the stack at 5000 K, held it at 3200 K for 4.5 ps, cooled it to 1400 K in 9 ps and then to 100 K, and relaxed it. r²SCAN at 500 eV (PAW, Γ point, dipole correction) then relaxed it for up to 12 steps, towards 0.12 eV/Å. Atoms tagged 0 stayed where the potentials put them, and those tagged 2 moved as one body. The undoped stacks' and crystalline oxides' values were calculated beforehand in the DFT code, with the same PAW files. A threshold shift is the vacuum step of a blank, which is the same stack with a layer of HfO₂, less this stack's.", "check_against_measurements": "This method missed its check: for six elements, differences between mean shifts were 0.32 V off, where 0.25 was allowed and predicting no change gives 0.44. That supports a large change's direction, and not its size. The other quantities are unchecked. No measured shift was compared for B. No measured shift was compared for Ce.", "limits": "There is no silicon channel, gate metal or fixed charge, and the layer was put at the interface by hand. The potentials have no explicit long-range electrostatics. PET-MAD's energies favour large dipoles more than r²SCAN's do, so it probably exaggerates differences between layers. The slab's free faces can set its gap. The melt's height is fixed by an assumed volume for each oxide, which the added thickness mostly repeats.", "note": "This is one small glass. Its step scatters from glass to glass by 0.6 to 1.2 V, depending on the layer, so only the mean of many is a prediction. A state's shares are as the DFT code divides it among the atoms, and another division would give other shares.", "zero_of_the_shifts": "The blank only adds HfO₂ to HfO₂, which should shift nothing, yet its vacuum step lies 0.26 ± 0.05 V from that of the stack with no layer, for an unknown cause. So the zero of these shifts is unsure by about that much, and those from the blank were mostly more negative than the measured ones.", "threshold_shift_of_all_cells_V": {"mean": -0.508, "standard_error": 0.073, "cells": 122, "mean_from_the_stack_with_no_layer": -0.241}, "r2SCAN": {"vacuum_step_hafnia_less_silica_eV": -1.363, "slab_gap_eV": 1.274, "highest_filled_state_shares": {"O": 0.95, "Si": 0.0, "Hf": 0.05, "B": 0.0, "Ce": 0.0}, "lowest_empty_state_shares": {"O": 0.04, "Si": 0.0, "Hf": 0.0, "B": 0.0, "Ce": 0.96}, "threshold_shift_V": -0.495, "largest_force_left_eV_per_angstrom": 0.111, "dopants": {"B": {"effective_coordination_number": 2.98, "oxygen_bond_angstrom": 1.365, "share_of_its_oxygens_on_Si": 0.36, "share_of_its_oxygens_on_Hf": 0.36}, "Ce": {"effective_coordination_number": 4.06, "oxygen_bond_angstrom": 2.178, "share_of_its_oxygens_on_Si": 0.22, "share_of_its_oxygens_on_Hf": 0.89}}, "Si_O_Si_bridges": 43, "oxygens_on_one_Si": 10, "O_O_bonds": 0}, "structure_from_the_learned_potentials": {"cell_angstrom": [10.5, 10.5, 29.0], "elements": "O O Si O Si O O O O O Si Si O O O O O O O Si O O Si O O O O O Si O O O O Si O Si O Si O O Si O O O Si O O O Si O Si Si Si Si Si O O O O O O O O O Si Si Si Si O Si O Si Hf O O O Hf Hf O O O O O O Hf Hf O O O O O O O O O O O O O O O Hf Hf O O Hf Hf O O Hf Hf O O O Hf O O Hf Hf Hf O Hf O O O O O Hf O O Hf Hf O Hf O O O O Hf Hf O O Hf Hf B O B B O O O O O Ce O O O B Ce B O O O O B", "tags": "000100110111100000111011001101010000010101100100101111111100111110000000112212212121222121111221222222112111122221221122112121122211211112121112111111111111111111111", "positions_angstrom": [[3.497, 2.172, 6.407], [4.709, 10.22, 8.734], [0.591, 2.062, 8.769], [7.558, 2.487, 9.802], [2.102, 1.363, 6.417], [1.678, 7.81, 5.309], [0.758, 2.188, 10.364], [2.597, 2.793, 12.238], [9.574, 1.588, 8.425], [8.782, 0.291, 10.482], [7.302, 3.054, 11.299], [0.244, 4.449, 14.404], [5.873, 3.756, 11.0], [1.025, 2.388, 5.752], [9.637, 4.157, 6.5], [4.038, 8.484, 5.961], [7.383, 0.137, 8.376], [5.687, 0.768, 6.567], [8.337, 8.125, 10.3], [5.791, 5.044, 10.011], [9.341, 5.005, 14.991], [10.448, 8.305, 9.042], [4.46, 1.008, 9.705], [1.585, 5.257, 14.886], [1.365, 6.654, 7.69], [8.922, 6.267, 8.121], [8.471, 4.078, 11.637], [2.297, 7.602, 9.952], [2.509, 8.99, 6.067], [9.939, 6.016, 10.497], [2.26, 10.498, 5.542], [2.984, 0.989, 10.346], [4.19, 7.248, 8.338], [8.236, 1.189, 9.244], [9.948, 6.637, 5.774], [6.011, 10.142, 7.708], [7.526, 5.428, 6.08], [3.815, 7.037, 9.9], [5.747, 3.474, 6.482], [6.251, 7.443, 13.484], [4.978, 2.168, 7.022], [0.198, 4.644, 12.77], [3.09, 10.006, 17.711], [4.911, 2.234, 8.665], [9.001, 5.64, 6.629], [7.071, 9.706, 12.071], [5.216, 6.1, 6.442], [1.629, 1.094, 7.966], [0.188, 10.201, 13.298], [0.963, 3.523, 8.129], [5.51, 6.85, 12.158], [9.362, 7.141, 9.461], [6.26, 0.574, 12.337], [1.885, 1.62, 11.369], [9.495, 5.317, 11.897], [4.208, 5.442, 9.943], [2.944, 5.568, 18.007], [1.171, 0.556, 12.348], [6.573, 4.87, 8.535], [2.074, 9.091, 7.62], [7.185, 1.911, 12.446], [6.479, 6.2, 10.962], [9.635, 9.34, 12.41], [5.379, 0.892, 11.024], [8.477, 9.424, 11.281], [6.244, 4.941, 6.928], [4.938, 7.596, 6.97], [1.471, 7.997, 8.615], [6.199, 8.6, 7.242], [1.042, 6.544, 6.091], [1.518, 5.007, 5.807], [0.704, 3.779, 6.527], [9.938, 0.6, 19.41], [4.589, 0.09, 19.915], [6.388, 6.497, 21.876], [9.888, 3.974, 21.686], [6.29, 9.235, 19.582], [8.137, 5.382, 22.168], [8.133, 9.261, 23.621], [7.832, 7.179, 16.016], [6.387, 3.972, 21.684], [0.218, 2.216, 18.341], [2.887, 6.496, 21.877], [1.138, 7.172, 16.204], [4.637, 5.382, 22.168], [1.136, 0.134, 22.153], [8.14, 6.822, 23.688], [8.541, 2.238, 19.501], [9.886, 1.253, 21.868], [3.366, 1.457, 14.031], [8.046, 10.318, 19.987], [1.063, 10.4, 16.588], [1.236, 0.031, 20.039], [4.634, 9.262, 23.625], [4.637, 6.821, 23.691], [4.26, 3.558, 13.816], [6.384, 9.225, 21.672], [4.635, 4.008, 23.637], [9.887, 6.499, 21.866], [4.635, 1.566, 23.682], [9.887, 9.228, 21.67], [6.388, 7.971, 23.258], [4.457, 1.152, 18.03], [1.564, 7.75, 19.294], [2.887, 9.222, 21.671], [7.515, 1.49, 17.901], [10.324, 1.666, 16.25], [4.724, 0.875, 15.935], [8.481, 2.297, 16.432], [1.136, 5.382, 22.166], [9.887, 7.97, 23.253], [1.138, 4.008, 23.638], [1.136, 1.565, 23.684], [3.141, 2.461, 18.655], [2.887, 7.971, 23.258], [2.886, 1.249, 21.866], [0.539, 2.977, 14.99], [0.967, 6.376, 18.076], [9.887, 2.715, 23.266], [6.386, 2.714, 23.264], [6.24, 10.286, 17.836], [8.117, 6.154, 18.037], [8.135, 4.008, 23.64], [6.424, 5.303, 17.54], [2.885, 3.972, 21.682], [4.604, 5.2, 20.007], [5.879, 2.462, 18.136], [4.635, 0.133, 22.152], [1.132, 6.821, 23.688], [6.386, 1.249, 21.87], [7.703, 5.981, 14.382], [2.809, 9.173, 19.607], [8.136, 1.566, 23.686], [2.992, 4.169, 19.528], [7.762, 9.72, 15.473], [4.888, 7.593, 16.662], [1.099, 4.913, 19.895], [1.135, 9.26, 23.624], [9.77, 3.858, 19.514], [8.136, 0.136, 22.152], [2.648, 7.329, 14.398], [6.88, 7.493, 18.881], [4.972, 6.388, 18.31], [2.886, 2.715, 23.262], [1.81, 6.549, 15.153], [5.447, 0.345, 13.751], [2.327, 9.971, 16.56], [5.034, 4.641, 13.505], [8.753, 6.433, 12.792], [9.997, 0.422, 14.56], [4.498, 8.048, 19.485], [4.53, 7.766, 11.19], [9.248, 0.067, 17.629], [9.554, 8.817, 16.155], [6.292, 4.666, 14.025], [8.356, 5.235, 19.895], [9.69, 7.613, 17.925], [3.382, 2.652, 13.342], [5.916, 8.903, 15.572], [4.508, 0.98, 14.617], [1.056, 8.985, 13.991], [2.943, 9.424, 15.43], [9.917, 5.004, 17.853], [4.546, 5.65, 12.733], [2.228, 8.625, 14.569]]}, "structure_after_r2SCAN": {"cell_angstrom": [10.5, 10.5, 29.0], "elements": "O O Si O Si O O O O O Si Si O O O O O O O Si O O Si O O O O O Si O O O O Si O Si O Si O O Si O O O Si O O O Si O Si Si Si Si Si O O O O O O O O O Si Si Si Si O Si O Si Hf O O O Hf Hf O O O O O O Hf Hf O O O O O O O O O O O O O O O Hf Hf O O Hf Hf O O Hf Hf O O O Hf O O Hf Hf Hf O Hf O O O O O Hf O O Hf Hf O Hf O O O O Hf Hf O O Hf Hf B O B B O O O O O Ce O O O B Ce B O O O O B", "tags": "000100110111100000111011001101010000010101100100101111111100111110000000112212212121222121111221222222112111122221221122112121122211211112121112111111111111111111111", "positions_angstrom": [[3.497, 2.172, 6.407], [4.709, 10.22, 8.734], [0.591, 2.062, 8.769], [7.583, 2.5, 9.794], [2.102, 1.363, 6.417], [1.678, 7.81, 5.309], [0.761, 2.201, 10.358], [2.564, 2.802, 12.235], [9.574, 1.588, 8.425], [8.785, 0.278, 10.47], [7.308, 3.05, 11.291], [0.351, 4.307, 14.216], [5.859, 3.707, 10.978], [1.025, 2.388, 5.752], [9.637, 4.157, 6.5], [4.038, 8.484, 5.961], [7.383, 0.137, 8.376], [5.687, 0.768, 6.567], [8.288, 8.097, 10.218], [5.773, 4.998, 9.988], [9.439, 4.808, 14.844], [10.448, 8.305, 9.042], [4.495, 1.01, 9.686], [1.692, 5.106, 14.715], [1.365, 6.654, 7.69], [8.922, 6.267, 8.121], [8.468, 4.086, 11.63], [2.301, 7.598, 9.948], [2.509, 8.99, 6.067], [9.954, 6.016, 10.448], [2.26, 10.498, 5.542], [3.038, 1.04, 10.33], [4.19, 7.248, 8.338], [8.236, 1.189, 9.244], [9.948, 6.637, 5.774], [6.011, 10.142, 7.708], [7.526, 5.428, 6.08], [3.808, 7.008, 9.891], [5.747, 3.474, 6.482], [6.301, 7.314, 13.424], [4.978, 2.168, 7.022], [0.277, 4.598, 12.606], [3.374, 9.72, 17.366], [4.911, 2.234, 8.665], [9.001, 5.64, 6.629], [7.152, 9.648, 12.063], [5.216, 6.1, 6.442], [1.629, 1.094, 7.966], [0.309, 10.049, 13.091], [0.963, 3.523, 8.129], [5.515, 6.746, 12.123], [9.362, 7.138, 9.43], [6.342, 0.527, 12.257], [1.913, 1.633, 11.322], [9.535, 5.299, 11.83], [4.194, 5.409, 9.914], [3.231, 5.325, 17.636], [1.263, 0.452, 12.19], [6.573, 4.87, 8.535], [2.074, 9.091, 7.62], [7.231, 1.879, 12.415], [6.488, 6.138, 10.927], [9.75, 9.192, 12.221], [5.471, 0.842, 10.95], [8.511, 9.371, 11.202], [6.244, 4.941, 6.928], [4.938, 7.596, 6.97], [1.471, 7.997, 8.615], [6.199, 8.6, 7.242], [1.042, 6.544, 6.091], [1.518, 5.007, 5.807], [0.704, 3.779, 6.527], [10.242, 0.351, 19.098], [4.858, -0.201, 19.595], [6.687, 6.219, 21.506], [10.187, 3.696, 21.317], [6.551, 8.935, 19.232], [8.437, 5.104, 21.799], [8.433, 8.983, 23.252], [8.076, 7.106, 15.784], [6.687, 3.695, 21.315], [0.518, 1.972, 18.051], [3.187, 6.218, 21.508], [1.439, 7.091, 15.932], [4.936, 5.105, 21.798], [1.435, -0.144, 21.784], [8.44, 6.544, 23.319], [8.854, 1.984, 19.228], [10.186, 0.976, 21.498], [3.385, 1.342, 13.892], [8.306, 10.071, 19.585], [1.375, 10.272, 16.235], [1.54, -0.246, 19.676], [4.934, 8.984, 23.256], [4.937, 6.543, 23.322], [4.295, 3.444, 13.792], [6.684, 8.947, 21.303], [4.935, 3.73, 23.268], [10.187, 6.221, 21.497], [4.935, 1.288, 23.313], [10.187, 8.95, 21.301], [6.688, 7.694, 22.889], [4.681, 0.936, 17.798], [1.83, 7.47, 19.003], [3.187, 8.945, 21.302], [7.764, 1.204, 17.692], [10.554, 1.485, 15.99], [4.803, 0.798, 15.756], [8.712, 2.093, 16.26], [1.436, 5.104, 21.797], [10.187, 7.692, 22.884], [1.437, 3.73, 23.269], [1.436, 1.288, 23.315], [3.352, 2.23, 18.36], [3.187, 7.693, 22.889], [3.186, 0.971, 21.497], [0.694, 2.815, 14.706], [1.266, 6.138, 17.736], [10.187, 2.437, 22.896], [6.686, 2.437, 22.895], [6.47, 10.016, 17.504], [8.437, 5.914, 17.693], [8.435, 3.73, 23.271], [6.763, 5.101, 17.031], [3.185, 3.694, 21.313], [4.923, 4.939, 19.614], [6.144, 2.184, 17.992], [4.935, -0.145, 21.783], [1.432, 6.543, 23.319], [6.686, 0.971, 21.5], [7.771, 5.781, 14.306], [3.095, 8.879, 19.25], [8.436, 1.288, 23.317], [3.274, 3.958, 19.18], [7.959, 9.583, 15.231], [5.115, 7.351, 16.313], [1.39, 4.687, 19.552], [1.435, 8.983, 23.255], [10.068, 3.61, 19.174], [8.436, -0.142, 21.783], [2.757, 7.145, 13.996], [7.158, 7.197, 18.553], [5.279, 6.118, 17.908], [3.186, 2.437, 22.893], [1.993, 6.408, 14.857], [5.471, 0.24, 13.604], [2.61, 9.774, 16.215], [5.069, 4.511, 13.416], [8.829, 6.396, 12.781], [10.115, 0.25, 14.354], [4.779, 7.762, 19.098], [4.535, 7.7, 11.197], [9.563, -0.166, 17.302], [9.779, 8.636, 15.849], [6.361, 4.503, 13.833], [8.633, 4.968, 19.528], [9.977, 7.374, 17.59], [3.382, 2.585, 13.299], [6.092, 8.804, 15.318], [4.538, 0.867, 14.451], [1.195, 8.844, 13.766], [3.202, 9.22, 15.057], [10.236, 4.759, 17.516], [4.558, 5.537, 12.685], [2.406, 8.45, 14.237]]}, "run_times": ["melt and quench of 2 cells with the learned potential PET-MAD, 64 runs (165 atoms): 2,127 to 4,550 s each on 4 vCPUs (AMD EPYC, Intel Xeon).", "r²SCAN relaxation, 126 runs (165 atoms): 375 to 9,217 s each on 16 vCPUs (AMD EPYC, Intel Xeon).", "HSE06 single point, 3 runs (165 atoms): 893 to 955 s each on 16 vCPUs (Intel Xeon).", "r²SCAN relaxation, with no result as it passed its time limit: 21,604 s on 16 vCPUs (Intel Xeon)."]}